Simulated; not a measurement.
{"formula": "KEuSiS4", "space_group": "P2_1", "property": "relaxed structure and ground state", "method": {"name": "optB88-vdW", "program": "VASP 6.6.1", "in_general": "The crystal is relaxed with density functional theory in VASP, a plane-wave PAW code, using optB88-vdW, a nonlocal van der Waals functional, with spin. DFT starts from a learned potential's guess (PET-MAD or PET-OMat) where that lies near the starting structure, and from the starting structure too where the guess goes far. A few collinear magnetic orders are tried wherever a moment survives, and the relaxation keeps the starting symmetry unless such an order lowers it. All this is at 0 K, for perfectly ordered crystals, without zero-point energy, spin–orbit coupling or a Hubbard U. VASP gives the energies, forces and stresses, and our own optimiser moves the atoms and the cell, with the stress corrected for the finite cutoff.", "caveats": ["The ground state's runs didn't search the filling of the open d or f shell, so a state of lower energy, perhaps with a gap, may have been missed."]}, "caution": "Some of these results are doubtful; see the notes after them.", "structure": {"cell": {"a": 6.556, "b": 6.569, "c": 8.567, "beta": 108.04}, "sites": [["K", "2a", 0.2218, 0, 0.4328], ["Eu", "2a", 0.2689, 0.0246, 0.9463], ["Si", "2a", 0.2849, 0.4859, 0.1871], ["S", "2a", 0.0925, 0.445, 0.9369], ["S", "2a", 0.0912, 0.4831, 0.3436], ["S", "2a", 0.4775, 0.7499, 0.7647], ["S", "2a", 0.4808, 0.7531, 0.2201]], "relaxed_in": "optB88-vdW", "starting_structure": "a measured one from the Crystallography Open Database", "before_relaxation": {"space_group": "P2_1", "cell": {"a": 6.426, "b": 6.582, "c": 8.566, "beta": 107.83}, "sites": [["K", "2a", 0.2251, 0, 0.434], ["Eu", "2a", 0.2701, 0.02, 0.9493], ["Si", "2a", 0.2835, 0.4871, 0.18], ["S", "2a", 0.0858, 0.441, 0.9343], ["S", "2a", 0.0884, 0.4863, 0.3355], ["S", "2a", 0.4795, 0.751, 0.7733], ["S", "2a", 0.4811, 0.7504, 0.2095]]}}, "values": {"volume_Å3_per_atom": 25.06, "density_g_per_cm3": 3.29, "formation_energy_eV_per_atom": -1.402, "band_gap_eV": 0.0, "magnetic_order": "ferromagnetic", "net_spin_moment_μB_per_formula_unit": 6.0, "largest_atomic_spin_moment_μB": 6.39}, "measured": ["Measured at 170 K: a = 6.426 Å, b = 6.582 Å, c = 8.566 Å and β = 107.83° (Evenson and Dorhout, Inorganic Chemistry, 2001; COD 4319634). The relaxed volume is 1.7% larger. In the measured cell, the relaxed fractional coordinates put every atom within 0.10 Å of its measured place."], "notes_on_the_results": {"notes": ["Relaxed KEuSiS₄: space group P2_1, 14 atoms in the primitive cell, 25.06 Å³ per atom, 3.29 g/cm³", "Neighbours: K has 8 S at 3.21 to 3.53 Å. Eu has 7 S at 2.86 to 2.99 Å. Si has 4 S (1 at 2.11, 2 at 2.14 and 1 at 2.15 Å) [SiS₄ tetrahedron, angles 101 to 115°]. S1 has 1 Si at 2.14 Å, 2 Eu at 2.89 and 2.99 Å and 1 K at 3.22 Å. S2 has 1 Si at 2.11 Å, 1 Eu at 2.86 Å and 3 K (1 at 3.21, 1 at 3.31 and 1 at 3.53 Å). S3 and S4 have 1 Si at 2.14 to 2.15 Å, 2 Eu at 2.90 to 2.98 Å and 2 K at 3.26 to 3.44 Å. The shortest Eu–Si distance is 3.46 Å and K–Si 3.81 Å.", "Formation energy: −1.402 eV per atom, from bcc K (space group Im-3m), bcc Eu (space group Im-3m, antiferromagnetic in optB88-vdW), Si (space group Fd-3m) and orthorhombic S₈ (space group Fddd).", "A moment of about 6 μB marks Eu as trivalent, or nearly so. The real trivalent ion has no moment in its ground state, since its orbital moment, which is left out here, cancels its spin. Functionals also tend to put its one empty majority-spin 4f level too low, which can make a gap far too narrow.", "Magnetism: undecided, since the lowest states are too close to rank with confidence. One has opposed spins and no net moment, and the results here are for another, which is ferromagnetic, with a net moment of 6.00 μB per formula unit (μ₀M = 0.399 T). The moments within atomic spheres, whose radii are about 0.4 of each atom's shortest bond and so grow with it, are Eu 6.39, S1 −0.07, S2 −0.05, S3 −0.09, S4 −0.09 μB.", "This is the lowest state found from 11 collinear starts. On the structure relaxed from parallel spins, rougher runs with fewer k-points give the states these energies in meV per Eu, by the share of Eu–Eu pairs that are opposed: parallel, 0; none at 4.37 Å, none at 5.11 Å and all at 8.06 Å, +3.0; none at 4.37 Å, all at 5.11 Å and none at 8.06 Å, +16.4; 1/4 at 4.37 Å, 1/4 at 5.11 Å and 3/4 at 8.06 Å, +17.0; all at 4.37 Å, none at 5.11 Å and all at 8.06 Å, +23. With the full k-points, and relaxed only where that promised a gain, the best other state lies 3.2 meV per Eu higher. The list leaves out further states, from +18.5 up.", "Band gap (optB88-vdW): none, as the valence and conduction bands overlap, by at least 0.20 eV. The density of states at the Fermi level, averaged over about 0.1 eV, is 0.79 per eV per atom. Its spin polarisation is 99%, in favour of the majority spin. It is a half-metal: the minority spin has a gap of 3.32 eV, with the Fermi level 0.09 eV above the gap's lower edge. But optB88-vdW puts europium's filled 4f states too high, which often closes a gap, and makes what is said of the two spins unreliable. The electrons here nearly fill whole bands, so the real crystal may well be a semiconductor."], "on_the_method": {"caveats": ["A moment of about 6 μB marks Eu as trivalent, or nearly so. The real trivalent ion has no moment in its ground state, since its orbital moment, which is left out here, cancels its spin. Functionals also tend to put its one empty majority-spin 4f level too low, which can make a gap far too narrow.", "The density of states at the Fermi level, averaged over about 0.1 eV, is 0.79 per eV per atom. Its spin polarisation is 99%, in favour of the majority spin. It is a half-metal: the minority spin has a gap of 3.32 eV, with the Fermi level 0.09 eV above the gap's lower edge. But optB88-vdW puts europium's filled 4f states too high, which often closes a gap, and makes what is said of the two spins unreliable."]}}, "run_times": {"this_calculation": ["VASP, optB88-vdW single point, 9 runs (14 atoms, spin-polarised): from 2.1 min (18 k-points, light settings) to 9.9 min (144 k-points) on 16 vCPUs, summing to 43 min.", "VASP, optB88-vdW single point, 10 runs (spin-polarised): from 4.1 min (28 atoms, 36 k-points, light settings) to 7.1 h (56 atoms, 24 k-points, light settings) on 32 vCPUs, summing to 8.2 h.", "The learned potential PET-OMat, finite-difference Hessian to precondition DFT's relaxation (14 atoms): 11 s on 4 vCPUs (Intel Xeon).", "VASP, optB88-vdW relaxation (14 atoms, 60 k-points, spin-polarised, 4 steps): 25 min on 16 vCPUs (AMD EPYC).", "VASP, optB88-vdW single point with band energies (14 atoms, 144 k-points, bands at 172 k-points, spin-polarised): 22 min on 16 vCPUs (AMD EPYC).", "Together these used 288 vCPU-hours."]}}